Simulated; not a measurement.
{"formula": "Sr2CoWO6", "space_group": "P-1", "property": "vacancy", "of": {"defect": "Co vacancy", "charge": 0}, "method": {"name": "r²SCAN+U (U = 2.3 eV on Co and 3 eV on W) supercell, relaxed in a fixed cell", "program": "dft", "known_error": ""}, "notes": ["It is in an antiferromagnetic supercell of 80 atoms that repeats every 11.2 Å.", "With a U, the energy of elemental Co has a shift that is fitted to measured formation enthalpies.", "In the compound the chemical potential of Co is at most its element's, and wherever it is lower, the vacancy costs less by as much.", "Only the neutral defect was calculated, though in a crystal with a gap a charged one may cost less.", "The values leave out spin–orbit coupling.", "The remaining notes are on the crystal's structure and ground state.", "The crystal's structure is within 0.1 Å of space group C2/m.", "In our tests on oxides, the gap in r²SCAN with a U missed measured ones by 0.5 eV on average, and was about as often too wide as too narrow.", "r²SCAN+U can choose the wrong magnetic order, or give one to a crystal that really has none.", "With a U, an order of the d orbitals can distort a crystal far more than it really does."], "caution": "The crystal's structure or ground state is in some doubt; see the notes after the results.", "structure": {"cell": {"a": 5.595, "b": 5.601, "c": 5.607, "alpha": 119.5, "beta": 90.37, "gamma": 119.93}, "sites": [["Sr", "2i", 0.2517, 0.4986, 0.7463], ["Co", "1a", 0, 0, 0], ["W", "1f", 0.5, 0, 0.5], ["O", "2i", 0.2243, 0.9924, 0.7031], ["O", "2i", 0.2674, 0.9499, 0.2039], ["O", "2i", 0.2888, 0.5213, 0.2874]], "relaxed_in": "r²SCAN+U (U = 2.3 eV on Co and 3 eV on W)", "starting_structure": "a calculated one from the Materials Project"}, "values": {"formation_energy_with_its_atom_put_in_its_element_eV": 3.75, "element_as": "Co's fitted energy", "change_of_net_moment_muB": 5.0}, "ground_state": {"method": "r²SCAN+U", "program": "dft", "energy_above_hull_meV_per_atom": 0, "magnetic_order": "antiferromagnetic"}, "notes_on_the_results": {"notes": ["Relaxing moves the nearest atoms: 6 O by 0.10 Å outwards.", "The crystal's gap in r²SCAN+U is 2.53 eV, and the vacancy leaves 4.0 empty states in it, about 1.1 eV above the valence band, and 2.0 empty states in it, about 1.9 eV above the valence band.", "If Co's charge in the crystal is +2, as was assumed, its vacancy leaves two holes. A U can hold them on single atoms, so relaxations were started with them on chosen atoms, and with none chosen. In the lowest, they go mainly to 1 Co at 5.6 Å and 1 Co at 7.9 Å from the empty site. The moment within those atoms' spheres is 3.0 μB, against 2.6 in the crystal. Of the three starts, one ended in that state. The start on 2 Co at 5.6 Å ended with them partly on 2 Co at 5.6 Å, 0.29 eV higher, and with a net moment of 3.0 μB in the cell against the lowest's 5.0. The start on 1 Co at 5.6 Å and 1 Co at 7.9 Å ended with them on 1 Co at 5.6 Å and 1 Co at 7.9 Å, 0.06 eV higher, and with a net moment of 3.0 μB in the cell against the lowest's 5.0. No start put a lone hole on a single anion. Other placements may be lower.", "The vacancy is set against the supercell relaxed without it, which lies 0.03 eV under the undistorted crystal. A learned potential (PET-OMat) gave DFT its first guess, and found no other low minimum by pushing the atoms around this vacancy. Two further starting structures for DFT had a new bond between two of the vacancy's anions. Those gave no clearly lower form. Also relaxed: the same site from a starting structure with bonded anions, 0.03 eV higher (its largest move is Sr's 0.25 Å).", "The remaining notes are on the crystal's structure and ground state.", "The crystal's relaxation began in space group I4/m with 10 atoms in the primitive cell, and didn't keep that symmetry."]}, "run_times": {"this_property": ["The learned potential PET-OMat, relaxations of a supercell with a vacancy (79 atoms, 1 defect position): 3.3 min on 16 vCPUs (AMD EPYC).", "r²SCAN+U relaxation in a fixed cell, 10 runs (8 k-points, spin-polarised): from 2.2 min (80 atoms, 5 steps) to 8.4 min (79 atoms, 14 steps) on 16 vCPUs (AMD EPYC), summing to 57 min.", "r²SCAN+U single point, 5 runs (spin-polarised): from 9 s (20 atoms, 32 k-points) to 3.0 min (79 atoms, 3×3×3 k-mesh) on 16 vCPUs (AMD EPYC), summing to 6.2 min.", "Together these used 18 vCPU-hours.", "Its runs, timed or not, include those on the perfect crystal, but not any shared ones behind its element's energy."]}}